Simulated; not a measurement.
{"formula": "Y2Pt4Ge3Sb", "space_group": "P-4m2", "property": "relaxed structure and formation energy", "method": {"name": "r²SCAN", "program": "our DFT code", "known_error": "On alloys and other crystals with few anions or none in our tests, it missed measured formation enthalpies by 0.05 eV per atom and volumes by 1.5% on average. Its competing phases and elements may have used any of our builds. Put on one zero, their energies agreed within 0.13 meV per atom in nine of ten, but about one magnetic run in fifty ended in another state."}, "notes": ["A learned potential took the relaxation's first steps, and DFT finished it. No distortion of lower symmetry was looked for, except any that an order of spins or orbitals brings, so the crystal may be unstable against one.", "The values with spin–orbit coupling rest on a further run, with no atom moved. All the others leave it out. In our tests on six compounds, our DFT code and VASP differed by 0.01 eV per atom on average in the coupling's effect on the formation energy.", "The hull is built from a list of measured and predicted phases of these elements, in the same method. Most of those were relaxed by a learned potential and then loosely by DFT, which in a few left the potential's cell as it was.", "In our tests the cohesive energies of 22 transition metals missed by 0.4 eV per atom on average, and a compound carries its elements' errors in proportion.", "The states at the Fermi level are averaged over about 0.1 eV.", "A label such as Pt1 counts that element's sites, in the structure's order.", "Our list of phases has no other structure of this formula, so none was compared."], "structure": {"cell": {"a": 4.181, "c": 11.008}, "sites": [["Y", "2g", 0, 0.5, 0.2273], ["Pt", "1a", 0, 0, 0], ["Pt", "1b", 0.5, 0.5, 0], ["Pt", "2g", 0, 0.5, 0.6504], ["Ge", "1c", 0.5, 0.5, 0.5], ["Ge", "2g", 0, 0.5, 0.8685], ["Sb", "1d", 0, 0, 0.5]], "relaxed_in": "r²SCAN", "before_relaxation": {"source": "a calculated one from the Alexandria database", "space_group": "P-4m2", "cell": {"a": 4.263, "c": 10.894}, "sites": [["Y", "2g", 0, 0.5, 0.2271], ["Pt", "1a", 0, 0, 0], ["Pt", "1b", 0.5, 0.5, 0], ["Pt", "2g", 0, 0.5, 0.6489], ["Ge", "1c", 0.5, 0.5, 0.5], ["Ge", "2g", 0, 0.5, 0.8708], ["Sb", "1d", 0, 0, 0.5]]}}, "values": {"formation_energy_eV_per_atom": -0.875, "energy_above_hull_meV_per_atom": 101, "cohesive_energy_eV_per_atom": 5.39, "band_gap_eV": 0.0, "states_at_fermi_level_per_eV_per_atom": 0.55, "unenhanced_sommerfeld_coefficient_mJ_per_K2_per_mol_of_atoms": 1.3, "density_g_per_cm3": 11.2, "volume_Å3_per_atom": 19.24, "magnetic_order": "none", "formation_energy_with_spin_orbit_eV_per_atom": -0.855, "band_gap_with_spin_orbit_eV": 0.0, "states_at_fermi_level_with_spin_orbit_per_eV_per_atom": 0.55, "dimensions_of_bonding": 3, "is_polar": false, "nearest_neighbours_Å": {"Pt–Ge": 2.4, "Pt–Sb": 2.67, "Y–Ge": 3.14}, "neighbours": {"Y": "6 Ge (4 at 3.14 and 2 at 3.66 Å), 8 Pt (4 at 3.25 and 4 at 3.26 Å) and 2 Sb at 3.66 Å [1 more Ge at 3.95 Å]", "Pt1 and Pt2": "4 Ge at 2.54 Å, 4 Pt at 2.96 Å and 4 Y at 3.26 Å", "Pt3": "3 Ge (1 at 2.40 and 2 at 2.67 Å), 2 Sb at 2.67 Å and 4 Y at 3.25 Å", "Ge1": "4 Pt at 2.67 Å, 4 Sb at 2.96 Å and 4 Y at 3.66 Å", "Ge2": "5 Pt (1 at 2.40 and 4 at 2.54 Å) and 4 Y at 3.14 Å", "Sb": "4 Pt at 2.67 Å, 4 Ge at 2.96 Å and 4 Y at 3.66 Å"}, "lowest_mixture_of_other_formulas": [{"formula": "YPt2Ge2", "space_group": "P2_1/c", "share_of_atoms": 0.5, "formation_energy_eV_per_atom": -0.951, "structure_is_by_analogy": true}, {"formula": "YPtSb", "space_group": "F-43m", "share_of_atoms": 0.3, "formation_energy_eV_per_atom": -1.358, "structure_is_from": "the Materials Project"}, {"formula": "PtGe", "space_group": "Pnma", "share_of_atoms": 0.2, "formation_energy_eV_per_atom": -0.471, "structure_is_from": "the Materials Project"}], "energy_above_that_mixture_meV_per_atom": 101}, "notes_on_the_results": {"notes": ["The formation energy is relative to hcp Y (ferromagnetic in r²SCAN, unlike the real metal; the moments lower that metal by about 40 meV per Y atom), fcc Pt, diamond Ge and rhombohedral Sb.", "No lower state came from starting with parallel or opposed spins."]}, "run_times": {"relaxation_and_ground_state": ["The learned potential PET-MAD, first guess at the structure, which DFT may not use (10 atoms): 17 s on 4 vCPUs (AMD EPYC).", "Our DFT code, r²SCAN single point, 9 runs (10 atoms): from 13 s to 32 s (both of those: 196 k-points, spin-polarised, light settings) on 4 vCPUs, summing to 3.0 min.", "Our DFT code, r²SCAN single point, 3 runs (20 atoms, spin-polarised, light settings): from 19 s (108 k-points) to 22 s (98 k-points) on 16 vCPUs, summing to 60 s.", "Our DFT code, r²SCAN relaxation (10 atoms, 196 k-points, 8 steps): 84 s on 4 vCPUs (Intel Xeon).", "Our DFT code, r²SCAN single point with band energies (10 atoms, 256 k-points, bands at 115 k-points): 10 s on 16 vCPUs (AMD EPYC).", "Our DFT code, r²SCAN single point with density of states (10 atoms, 147 k-points, 1,176-point k-mesh for the density of states): 19 s on 16 vCPUs (Intel Xeon).", "Our DFT code, r²SCAN+SOC single point with density of states (10 atoms, 147 k-points, 1,176-point k-mesh for the density of states): 29 s on 16 vCPUs (AMD EPYC).", "Together these used 50 vCPU-minutes."]}}